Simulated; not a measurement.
{"formula": "Hf6CuIn2", "space_group": "P-62m", "property": "Bader charges", "method": {"name": "r²SCAN, with Bader's analysis of the density", "program": "our DFT code", "known_error": "In our tests on over 100 crystals, our DFT code's and VASP's mean charges of an element differed by 0.01 e in the median, and by about 0.3 e at most, in perchlorates, where our DFT code's match a calculation with all the electrons."}, "notes": ["A Bader charge is not an oxidation state: in a salt it's usually smaller, and in an alloy it also counts how the atoms share the space.", "Our own script averages the atoms' charges, and gives any maximum of the density on a bond between two like atoms of a non-metal or metalloid to those atoms.", "Electrons between the atoms, as in an electride, count as an atom's unless the density has a maximum there.", "The values leave out spin–orbit coupling."], "structure": {"cell": {"a": 7.976, "c": 3.424}, "sites": [["Hf", "3f", 0.3898, 0, 0], ["Hf", "3g", 0.7486, 0, 0.5], ["Cu", "1a", 0, 0, 0], ["In", "2d", "1/3", "2/3", 0.5]], "relaxed_in": "r²SCAN", "starting_structure": "a calculated one from the Alexandria database"}, "values": {"mean_charges_e": {"Hf": 0.83, "Cu": -1.98, "In": -1.5}, "mean_basin_volumes_Å3": {"Hf": 19.0, "Cu": 20.7, "In": 26.9}}, "ground_state": {"method": "r²SCAN", "program": "our DFT code", "energy_above_hull_meV_per_atom": 27, "magnetic_order": "none"}, "run_times": {"this_property": ["Our DFT code, r²SCAN single point with Bader charges (9 atoms, 686 k-points): 85 s on 4 vCPUs (Intel Xeon)."]}}